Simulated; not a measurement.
{"formula": "ScMgCu10", "space_group": "Pmmm", "property": "electric field gradients and quadrupole couplings", "method": {"name": "r²SCAN", "program": "dft", "known_error": "In our tests on 74 crystals, 83 quadrupole couplings of various elements lay typically 10% from the measured ones, and within 25% four times in five, though small ones can be far off."}, "notes": ["The gradients are for atoms at rest. Vzz is the tensor's principal value of largest size. A coupling is the size of eQVzz/h, for the isotope's tabulated quadrupole moment Q (Stone, IAEA, INDC(NDS)-0833, 2021). A site's number counts its element's sites in the structure's order."], "caution": "Some of these results are doubtful; see the notes after them.", "values": {"sites": {"Sc": {"Vzz_1e21_V_per_m2": 3.42, "asymmetry": 0.08, "isotope": "45Sc", "quadrupole_coupling_size_MHz": 18.2, "highest_NQR_line_MHz": 3.9}, "Mg": {"Vzz_1e21_V_per_m2": 1.66, "asymmetry": 0.13, "isotope": "25Mg", "quadrupole_coupling_size_MHz": 7.98, "highest_NQR_line_MHz": 2.39}, "Cu1": {"Vzz_1e21_V_per_m2": 4.08, "asymmetry": 0.95, "Vzz_axis": "along b", "isotope": "63Cu", "quadrupole_coupling_size_MHz": 21.7, "highest_NQR_line_MHz": 12.4}, "Cu2": {"Vzz_1e21_V_per_m2": 5.13, "asymmetry": 0.86, "Vzz_axis": "along b", "isotope": "63Cu", "quadrupole_coupling_size_MHz": 27.3, "highest_NQR_line_MHz": 15.2}, "Cu3": {"Vzz_1e21_V_per_m2": -4.07, "asymmetry": 0.52, "Vzz_axis": "along a", "isotope": "63Cu", "quadrupole_coupling_size_MHz": 21.7, "highest_NQR_line_MHz": 11.3}, "Cu4": {"Vzz_1e21_V_per_m2": -4.16, "asymmetry": 0.28, "Vzz_axis": "along a", "isotope": "63Cu", "quadrupole_coupling_size_MHz": 22.1, "highest_NQR_line_MHz": 11.2}, "Cu5": {"Vzz_1e21_V_per_m2": 4.86, "asymmetry": 0.88, "Vzz_axis": "at 60° to its shortest bond (to Cu)", "isotope": "63Cu", "quadrupole_coupling_size_MHz": 25.9, "highest_NQR_line_MHz": 14.5}}}, "structure": {"cell": {"a": 4.051, "b": 4.832, "c": 8.35}, "sites": [["Sc", "1a", 0, 0, 0], ["Mg", "1g", 0, 0.5, 0.5], ["Cu", "1d", 0.5, 0, 0.5], ["Cu", "1f", 0.5, 0.5, 0], ["Cu", "2q", 0, 0, 0.3358], ["Cu", "2r", 0, 0.5, 0.1699], ["Cu", "4v", 0.5, 0.2477, 0.2482]], "relaxed_in": "r²SCAN", "starting_structure": "a calculated one from the Alexandria database"}, "ground_state": {"method": "r²SCAN", "program": "dft", "energy_above_hull_meV_per_atom": 47, "magnetic_order": "none"}, "notes_on_the_results": {"notes": ["By Löwdin's projections, Cu2's d orbitals hold 9.78 electrons, and dxy + dx²−y² − (dxz + dyz)/2 − dz² is −0.02, with z along the axis of Vzz; Cu4's d orbitals hold 9.77 electrons, and dxy + dx²−y² − (dxz + dyz)/2 − dz² is +0.01, with z along the axis of Vzz; Cu5's d orbitals hold 9.79 electrons, and dxy + dx²−y² − (dxz + dyz)/2 − dz² is −0.02, with z along the axis of Vzz. These counts move charge from anions to cations, so they compare only between sites with like neighbours, and to about 0.03 electron. A positive imbalance makes Vzz more positive, but uneven p orbitals, which aren't counted, often outweigh it.", "At Sc and Mg, a coarser mesh of k-points may change the gradient by up to a quarter, or by 0.04 × 10²¹ V/m² where it is small.", "Where the asymmetry is near 1, Vzz's sign and axis say little."]}, "run_times": {"this_property": ["r²SCAN single point with electric field gradients (12 atoms, 1,144 k-points): 39 s on 16 vCPUs (Intel Xeon).", "r²SCAN single point with electric field gradients (12 atoms, 540 k-points): 38 s on 4 vCPUs (AMD EPYC).", "r²SCAN single point (12 atoms, 540 k-points): 2.3 min on 4 vCPUs (Intel Xeon).", "Together these used 22 vCPU-minutes."]}}